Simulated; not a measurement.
{"formula": "Y2Ru2Sn2C", "space_group": "C2/m", "property": "Mössbauer parameters", "of": {"nucleus": "99Ru"}, "method": {"name": "r²SCAN", "program": "dft", "known_error": "In our tests its isomer shifts missed 11 measured ones by 0.06 mm/s on average, of a range of 1.9."}, "notes": ["The parameters are for atoms at rest. Velocities are for the γ ray of 89.4 keV. The coupling is eQVzz, for the excited level's tabulated quadrupole moment Q of +231 mb (Stone, IAEA, INDC(NDS)-0833, 2021).", "The isomer shift is against Ru metal, from the density at the nucleus by a straight line that is fitted to the measured shifts of 11 sites. Four of those are complex ions, which we calculated in salts of our own choice. We haven't compared this nucleus's calculated couplings with measured ones.", "Spin–orbit coupling is left out, which can move the gradients at and beside Sn. In our tests it moved some heavy elements' by next to nothing, and Bi's in Bi₂Se₃ by over half."], "values": {"sites": {"Ru": {"isomer_shift_mm_per_s": -0.25, "quadrupole_coupling_mm_per_s": 0.25, "Vzz_1e21_V_per_m2": 3.2, "asymmetry": 0.56, "Vzz_axis": "at 83° to its shortest bond (to C)"}}}, "structure": {"cell": {"a": 11.413, "b": 4.203, "c": 7.266, "beta": 126.53}, "sites": [["Y", "4i", 0.4523, 0, 0.7305], ["Ru", "4i", 0.1858, 0, 0.0756], ["Sn", "4i", 0.1607, 0, 0.6871], ["C", "2a", 0, 0, 0]], "relaxed_in": "r²SCAN", "starting_structure": "a calculated one from the Alexandria database"}, "ground_state": {"method": "r²SCAN", "program": "dft", "energy_above_hull_meV_per_atom": 0, "magnetic_order": "none"}, "notes_on_the_results": {"notes": ["By Löwdin's projections, Ru's d orbitals hold 7.37 electrons, and dxy + dx²−y² − (dxz + dyz)/2 − dz² is −0.14, with z along the axis of Vzz. These counts move charge from anions to cations, so they compare only between sites with like neighbours, and to about 0.03 electron. A positive imbalance makes Vzz more positive, but uneven p orbitals, which aren't counted, often outweigh it."]}, "run_times": {"this_property": ["r²SCAN single point with electric field gradients, 2 runs (7 atoms): 16 s (1,350 k-points) and 28 s (2,880 k-points) on 16 vCPUs (AMD EPYC).", "r²SCAN single point (7 atoms, 672 k-points): 12 s on 16 vCPUs (AMD EPYC).", "Together these used 15 vCPU-minutes."]}}